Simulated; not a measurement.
{"formula": "MnNi4Cu3", "space_group": "P2/c", "property": "magnetic ground state among collinear orders", "method": {"name": "r²SCAN", "program": "dft", "known_error": "On metals of V to Ni other than oxides and halides in our tests, it told rightly whether a magnet has a net moment or is an antiferromagnet in 82 of 96, made strong magnets' net moments 14% too large on average, and gave moments to 13 of 22 that have no magnetic order. Its competing phases and elements may have used any of our builds. Put on one zero, their energies agreed within 0.13 meV per atom in nine of ten, but about one magnetic run in fifty ended in another state."}, "notes": ["The moments are spins alone, and a site's is that within a sphere whose radius is about 0.4 of its atom's shortest bond.", "A label such as Ni1 counts that element's sites, in the structure's order.", "Moments that are too large can reverse the polarisation's sign, as they do in iron.", "In our tests r²SCAN made most magnetic metals' net moments too large, a few by over half. A weak moment can be several times too large, and even a large one may not be real."], "caution": "Some of these results are doubtful; see the notes after them.", "values": {"magnetic_order": "ferromagnetic", "kind_of_order_is_decided_in_this_method": true, "net_moment_μB_per_formula_unit": 5.83, "magnetisation_T": 0.76, "site_moments_μB": {"Mn": 3.64, "Ni1": 0.52, "Ni2": 0.43, "Ni3": 0.61, "Cu1": 0.04, "Cu2": 0.05}, "spin_polarisation_at_fermi_level_percent": -56, "list_of_orders": [{"order": "parallel spins", "energy_meV_per_magnetic_atom": 0}, {"order": "spins opposed in half of the Mn–Mn pairs at 4.35 Å and none at 4.38 Å", "energy_meV_per_magnetic_atom": 7.8}, {"order": "spins opposed in all of the Mn–Mn pairs at 4.35 Å and none at 4.38 Å", "energy_meV_per_magnetic_atom": 14.9}, {"order": "spins opposed in none of the Mn–Mn pairs at 4.35 Å and half at 4.38 Å", "energy_meV_per_magnetic_atom": 16.5}]}, "structure": {"cell": {"a": 4.35, "b": 5.03, "c": 8.326, "beta": 99.99}, "sites": [["Mn", "2e", 0, 0.1347, 0.25], ["Ni", "2e", 0, 0.6263, 0.25], ["Ni", "2f", 0.5, 0.3793, 0.25], ["Ni", "4g", 0.2488, 0.3842, 0.5013], ["Cu", "2f", 0.5, 0.8677, 0.25], ["Cu", "4g", 0.2555, 0.1275, 1.0003]], "relaxed_in": "r²SCAN", "starting_structure": "a calculated one from the Alexandria database"}, "ground_state": {"method": "r²SCAN", "program": "dft", "energy_above_hull_meV_per_atom": 89}, "notes_on_the_results": {"notes": ["By their coarse meshes of k-points, the list's energies can be several meV off.", "The polarisation is averaged over about 0.1 eV, and is negative since it favours the minority spin.", "This is the lowest state found from 14 collinear starts. The list's distances and energies, per magnetic atom, are from rougher runs with fewer k-points, on the structure relaxed from parallel spins. With the two compared states relaxed and with the full k-points, the best other state of short period (spins opposed in all of the pairs at 4.35 Å and none at 4.38 Å) lies 13.6 meV per magnetic atom higher. An order that turns over less often, as with two layers up and two down, or unevenly, as with one spin in four, lies closer to parallel spins, at +7.3 meV per magnetic atom with the full k-points, but isn't counted as the best other state. The list leaves out further states, from +22 up. The atoms that count as magnetic here are all of the Mn and 3/4 of the Ni."]}}